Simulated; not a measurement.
{"formula": "Pd13Ge2", "space_group": "P-1", "property": "electric field gradients and quadrupole couplings", "method": {"name": "r²SCAN", "program": "our DFT code", "known_error": "In our tests on 74 crystals, 83 quadrupole couplings of various elements lay typically 10% from the measured ones, and within 25% four times in five, though small ones can be far off."}, "notes": ["The gradients are for atoms at rest. Vzz is the tensor's principal value of largest size. A coupling is the size of eQVzz/h, for the isotope's tabulated quadrupole moment Q (Stone, IAEA, INDC(NDS)-0833, 2021). A site's number counts its element's sites in the structure's order."], "caution": "Some of these results are doubtful; see the notes after them.", "values": {"sites": {"Pd1": {"Vzz_1e21_V_per_m2": 1.27, "asymmetry": 1.0, "isotope": "105Pd", "quadrupole_coupling_size_MHz": 20.2, "highest_NQR_line_MHz": 5.35}, "Pd2": {"Vzz_1e21_V_per_m2": -4.02, "asymmetry": 0.72, "isotope": "105Pd", "quadrupole_coupling_size_MHz": 64.1, "highest_NQR_line_MHz": 17.8}, "Pd3": {"Vzz_1e21_V_per_m2": -2.53, "asymmetry": 0.81, "isotope": "105Pd", "quadrupole_coupling_size_MHz": 40.4, "highest_NQR_line_MHz": 11.0}, "Pd4": {"Vzz_1e21_V_per_m2": -1.04, "asymmetry": 0.9, "isotope": "105Pd", "quadrupole_coupling_size_MHz": 16.6, "highest_NQR_line_MHz": 4.45}, "Pd5": {"Vzz_1e21_V_per_m2": -4.03, "asymmetry": 0.89, "isotope": "105Pd", "quadrupole_coupling_size_MHz": 64.4, "highest_NQR_line_MHz": 17.3}, "Pd6": {"Vzz_1e21_V_per_m2": 3.52, "asymmetry": 0.42, "isotope": "105Pd", "quadrupole_coupling_size_MHz": 56.2, "highest_NQR_line_MHz": 16.3}, "Pd7": {"Vzz_1e21_V_per_m2": 3.94, "asymmetry": 0.03, "isotope": "105Pd", "quadrupole_coupling_size_MHz": 62.9, "highest_NQR_line_MHz": 18.9}, "Ge": {"Vzz_1e21_V_per_m2": -4.42, "asymmetry": 0.79, "Vzz_axis": "at 15° to its shortest bond (to Pd)", "isotope": "73Ge", "quadrupole_coupling_size_MHz": 20.9, "highest_NQR_line_MHz": 3.31}}}, "structure": {"cell": {"a": 5.027, "b": 6.525, "c": 7.48, "alpha": 69.4, "beta": 78.65, "gamma": 80.85}, "sites": [["Pd", "1a", 0, 0, 0], ["Pd", "2i", 0.054, 0.4179, 0.7069], ["Pd", "2i", 0.2144, 0.1801, 0.2214], ["Pd", "2i", 0.252, 0.5949, 0.9465], ["Pd", "2i", 0.2759, 0.0005, 0.6457], ["Pd", "2i", 0.4432, 0.3889, 0.3932], ["Pd", "2i", 0.4797, 0.8021, 0.1409], ["Ge", "2i", 0.1614, 0.7846, 0.4466]], "relaxed_in": "r²SCAN", "starting_structure": "a calculated one from the Alexandria database"}, "ground_state": {"method": "r²SCAN", "program": "our DFT code", "energy_above_hull_meV_per_atom": 32, "magnetic_order": "none"}, "notes_on_the_results": {"notes": ["By Löwdin's projections, Ge's p orbital along the axis of Vzz holds 0.91 electrons, and the two across it 0.87 each on average. These counts move charge from anions to cations, so they compare only between sites with like neighbours, and to about 0.03 electron. In our tests an imbalance of under 0.2 electron followed the gradient poorly.", "The gradient at Pd1, Pd2, Pd3, Pd4, Pd5, Pd6 and Pd7 is what is left of large parts that cancel. In our repeats of gradients over 0.3 × 10²¹ V/m² that passed our other checks, our DFT code's and VASP's sizes differed by over a quarter at 3 of 36 sites of Pd and 12 of 55 of Pt.", "At Pd1, Pd2, Pd3, Pd4, Pd5, Pd6 and Pd7, a coarser mesh of k-points may change the gradient by up to a quarter, or by 0.04 × 10²¹ V/m² where it is small.", "Where the asymmetry is near 1, Vzz's sign and axis say little."]}, "run_times": {"this_property": ["Our DFT code, r²SCAN single point with electric field gradients, 2 runs (15 atoms): 42 s (420 k-points) and 73 s (880 k-points) on 16 vCPUs (AMD EPYC).", "Our DFT code, r²SCAN single point (15 atoms, 420 k-points): 58 s on 16 vCPUs (AMD EPYC).", "Together these used 46 vCPU-minutes."]}}